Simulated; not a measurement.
{"formula": "Na2Ni(AsO4)(CO3)", "space_group": "P2_1/m", "property": "refractive index and optical absorption", "method": {"name": "r²SCAN+U by independent particles, moved to HSE06's gap, without excitons, local fields, phonons or spin–orbit coupling", "program": "dft", "known_error": "We have no test on magnets, and in our tests on 54 other crystals with direct gaps over 1.2 eV, it missed the refractive index measured below the gap by 3% on average."}, "notes": ["HSE06 can hold up moments and open a false gap in a compound that is really a metal, as many with one d electron or a mixed valence are.", "The onsets share the error of HSE06's gap. In our tests on 44 magnetic insulators of 3d metals, HSE06 missed the measured gap, mostly an edge of absorption, by 0.7 eV on average, and was usually too wide.", "Coordinates of k are in the reciprocal axes of the conventional cell.", "The remaining notes are on the crystal's structure and ground state.", "In our tests on oxides, the gap in r²SCAN with a U missed measured ones by 0.5 eV on average, and was about as often too wide as too narrow.", "r²SCAN+U can choose the wrong magnetic order, or give one to a crystal that really has none."], "caution": "Some of these results are doubtful; see the notes after them.", "structure": {"cell": {"a": 5.137, "b": 6.688, "c": 8.896, "beta": 91.3}, "sites": [["Na", "4f", 0.2317, 0.0082, 0.2611], ["Ni", "2e", 0.2177, 0.25, 0.8457], ["C", "2e", 0.2911, 0.25, 0.577], ["As", "2e", 0.706, 0.25, 0.077], ["O", "2e", 0.0695, 0.25, 0.647], ["O", "2e", 0.2984, 0.25, 0.4378], ["O", "2e", 0.3737, 0.25, 0.0441], ["O", "2e", 0.4879, 0.25, 0.6682], ["O", "2e", 0.8488, 0.25, 0.909], ["O", "4f", 0.2171, 0.5494, 0.8175]], "relaxed_in": "r²SCAN+U (U = 2.4 eV on Ni)", "starting_structure": "a calculated one from the Materials Project"}, "values": {"refractive_index_at_long_wavelengths": 1.99, "electronic_permittivity": 3.96, "refractive_index_at_589_nm": 1.81, "refractive_index_at_589_nm_by_polarisation": {"along b": 1.32, "perpendicular to the bc plane": 1.8, "along c": 2.31}, "birefringence_at_long_wavelengths": 0.359, "birefringence_at_589_nm": 0.99, "abbe_number": null, "onset_of_direct_absorption_at_1_per_μm_eV": 1.77, "onset_above_band_gap_eV": 0.4, "onset_of_direct_absorption_at_10_per_μm_eV": 1.79, "direct_absorption_at_589_nm_per_μm": 18, "efficiency_of_an_ideal_solar_cell_0.5_μm_thick_by_direct_absorption_percent": 19.9}, "ground_state": {"method": "r²SCAN+U", "program": "dft", "energy_above_hull_meV_per_atom": 40, "magnetic_order": "ferromagnetic", "kind_of_order_is_decided_in_this_method": false}, "notes_on_the_results": {"notes": ["Every transition is moved up by 1.18 eV, which makes the least direct gap 1.77 eV, as in HSE06. The band gap in HSE06 is 1.37 eV, and without phonons nothing is absorbed between the two.", "The transition across r²SCAN+U's least direct gap, at a point near k = (0.04, 0.38, 0.44), is weak: its Kane energy 2|p|²/m is 0.08 eV, as a mean over polarisations. No transition at that point up to 3.0 eV higher has a mean Kane energy of 1 eV. But absorption is strong just above that gap, so the transition across the least direct gap doesn't describe the edge.", "The polarisations' onsets lie close together: their spread, from where one reaches 1 per μm to where all do, is 0.02 eV.", "Up to 9 eV, the mean ε₂, smoothed by 0.1 eV, has 5 peaks, of which the lowest in energy and the most prominent are 4.6 at 1.9 eV, 2.8 at 2.9 eV, 1.7 at 3.9 eV and 1.3 at 5.1 eV.", "Light of 589 nm lies above the direct gap, so the index there is the real part of a complex one, which we haven't tested and which can change fast with the wavelength. The mean index doesn't rise from 656 nm to 486, where it is 2.46 and 1.75, so it has no Abbe number.", "The mean indices, the absorption, its onsets and the efficiency are from n and k averaged over the three principal polarisations, whose permittivities are the eigenvalues of the complex tensor. The electronic permittivity is the mean of those eigenvalues in the static limit, and so needn't be the mean index squared. At 589 nm the three polarisations have indices of 1.32, 1.80 and 2.31, and coefficients 4πk/λ of 44, 2.9 and 7.4 per μm. Where the polarisations differ much, a real film or powder can be far from their mean, depending on its grains' size and orientation. Strong transitions at lower photon energies push at least one polarisation's ε₁ near or below zero there. Local fields and those transitions' lifetimes would move and weaken that resonance, so the values at this wavelength are only rough.", "Sunlight (AM1.5G) offers 34.0 mA/cm² above the band gap of 1.37 eV, of which a film 500 nm thick on a mirror, with no reflection at its front, absorbs 20.4 by direct transitions. With only the radiative loss of a perfect absorber with that gap, a film's efficiency would be 19.9%. With so indirect a gap a real film also absorbs with a phonon's help, as silicon does, and could be far more efficient. That is as uncertain as the absorption near the edge.", "The shift exceeds the gap that it corrects, so the strength of the absorption near the edge is uncertain. Where that absorption is strong, the index is uncertain too, even at long wavelengths. In a magnet one shift for all transitions is crude, and those within an ion's own shell, which colour many such crystals, are missing.", "The remaining notes are on the crystal's structure and ground state.", "The magnetic order is undecided, since the lowest states are too close to rank with confidence.", "The gap depends on the order: in r²SCAN+U and on the same k-points, another state, with opposed spins and no net moment, has a gap that is 0.31 eV wider."]}, "run_times": {"this_property": ["HSE06 single point with band energies (24 atoms, 24 k-points, bands at 6 k-points, spin-polarised): 97 s on 16 vCPUs (Intel Xeon).", "r²SCAN+U single point with independent-particle optics (24 atoms, 160 k-points, 80-point k-mesh for the optics, 176 bands, k·p interpolation between the k-points, spin-polarised): 1.8 min on 16 vCPUs (Intel Xeon).", "r²SCAN+U single point with independent-particle optics (24 atoms, 160 k-points, 1 k-point for the optics, 41 empty bands, spin-polarised): 1.7 min on 16 vCPUs (Intel Xeon).", "Together these used 82 vCPU-minutes."]}}